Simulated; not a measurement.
{"formula": "FeSnF6", "space_group": "P-1", "property": "quasiparticle band gap", "method": {"name": "G₀W₀ from r²SCAN, without phonons or spin–orbit coupling, but for the values that name the coupling", "program": "VASP 6.6.1", "known_error": "In our tests on 16 magnetic insulators of 3d metals, G₀W₀ from r²SCAN missed the measured gap, mostly an optical one, by 0.35 eV on average and by 1.1 at worst, and was usually too narrow."}, "notes": ["The d orbitals of Fe are filled as in the ground state, but neither r²SCAN nor G₀W₀ has a U.", "Whether the gap is direct is judged in the zone of the magnetic cell, which is twice as large as the crystal's primitive cell and folds its bands.", "Excitations within a partly filled d shell can absorb light far below this gap.", "VASP gives the quasiparticle levels, in the ground state's magnetic order, and our own scripts extrapolate them in k-points and basis and interpolate them between k-points.", "The remaining notes are on the crystal's structure and ground state.", "r²SCAN+U can choose the wrong magnetic order, or give one to a crystal that really has none.", "With a U, an order of the d orbitals can distort a crystal far more than it really does."], "caution": "Some of these results are doubtful; see the notes after them.", "values": {"band_gap_eV": 3.26, "gap_type": "direct, or nearly so", "least_direct_gap_eV": 3.26, "numerical_error_eV": 0.17, "band_gap_with_spin_orbit_eV": 3.26, "band_gap_in_r²SCAN_eV": 0.59, "quasiparticle_weight_at_valence_top": 0.7, "quasiparticle_weight_at_conduction_bottom": 0.85}, "structure": {"cell": {"a": 5.111, "b": 5.171, "c": 5.579, "alpha": 63.43, "beta": 63.11, "gamma": 60.94}, "sites": [["Fe", "1a", 0, 0, 0], ["Sn", "1h", 0.5, 0.5, 0.5], ["F", "2i", 0.1246, 0.3868, 0.7454], ["F", "2i", 0.2512, 0.8671, 0.2605], ["F", "2i", 0.3928, 0.7468, 0.7382]], "relaxed_in": "r²SCAN+U (U = 2.5 eV on Fe)", "starting_structure": "a calculated one from the Materials Project"}, "ground_state": {"method": "r²SCAN+U", "program": "our DFT code", "energy_above_hull_meV_per_atom": 0, "band_gap_eV": 1.88, "band_gap_with_spin_orbit_eV": 1.88, "magnetic_order": "antiferromagnetic"}, "notes_on_the_results": {"notes": ["Other k-points, in another valley or along a flat band, lie so near an edge in energy that whether the gap is direct is too close to tell.", "By their charge within the atoms' spheres, the states at the top are 87% Fe d, and those at the bottom 22% Sn s, 14% F p and 11% F s. At the k-points that were calculated, the lowest empty level with 35% or more of its charge in d orbitals lies 1.42 eV above the bottom. It has 44% in them, with most on Fe. In r²SCAN that margin is 0.54 eV. The bands are mixed, so counting d levels from another share moves G₀W₀'s margin, to 1.95 eV from 50%. In these runs r²SCAN's own gap is 0.59 eV. The electrons' permittivity ε∞, in the RPA on r²SCAN's orbitals, is 2.3 on the finest mesh. The quasiparticles' weights Z are 0.70 at the top and 0.85 at the bottom.", "Convergence: meshes of 8 and 12 k-points, with the screening and the empty bands cut off at 100 eV, put the two edge states 3.09 eV apart. Extrapolating the mesh changes that by −0.01 eV, and extrapolating the basis by +0.18 eV. These steps are numerical, and only their sum is G₀W₀'s gap. The basis's effect was found on a coarse mesh, in the chemical cell with parallel spins, with cutoffs of up to 400 eV, and carried to these states by a fit on their orbitals. The gap's numerical error is about ±0.17 eV, mostly from the basis.", "With spin–orbit coupling and the spins along c, the gap is 3.26 eV. The shifts are those of like states in self-consistent r²SCAN+U, at the edges' k-points and others near them in energy. That run has a U of 4 eV, starts from the collinear filling of the d orbitals, and tries no other.", "The remaining notes are on the crystal's structure and ground state.", "The crystal's relaxation began in space group R-3 with 8 atoms in the primitive cell, and didn't keep that symmetry."]}, "run_times": {"this_property": ["Our DFT code, r²SCAN+U single point with band energies (16 atoms, 196 k-points, bands at 4 k-points, spin-polarised): 15 s on 16 vCPUs (AMD EPYC)."]}}